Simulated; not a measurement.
{"formula": "BaNiPuSe3", "space_group": "Cmcm", "property": "orbital make-up of the electronic states", "method": {"name": "r²SCAN+rVV10, with Löwdin's projections of the states", "program": "our DFT code", "known_error": "In our tests on 61 crystals, our DFT code and VASP agreed within 0.05 eV on a centre and 1 point on a share nine times in ten, but another choice of orbitals often changes a share by 10 to 60% of itself, and typically moves a centre by 0.1 eV, or by 0.3 for an early metal's d and 0.7 for a metal's p."}, "notes": ["Our DFT code projects the states on free atoms' orbitals, made orthogonal by Löwdin's method, and our own script averages over energy, so counts and shares are approximate.", "A shell's centre is the mean energy of the middle 80% of its filled states, over all its element's atoms, and its marks are the means around their 10% and 90% points. Its count includes its share of the bonds, so a formally empty shell has one too.", "Energies are from the Fermi level, and states are counted down to −12 eV, or −17 for Ba 5p, Pu 6d and Se 4p. A shell may have gaps between its marks, so its centre is a mean and needn't be a level. Weight in a distant band can pull a mark far out, and the centre too.", "In reality the 5f states of Pu are much changed by spin–orbit coupling and by correlation, which are left out, so their figures are only a rough guide.", "Densities of states are of both spins, and are converged to about 5%, except beside narrow peaks and in dips. Those at the Fermi level are averaged over about 0.1 eV, so beside a steep edge they take in its tail.", "The rest of the states lies in shells that aren't named, such as most elements' outer s, or in no orbital, as between the atoms. Most metals' empty p shells aren't projected on, so their neighbours' counts and shares take in part of that weight.", "The empty d shell of Ba is projected on for the shares, and not for the counts.", "The d shells of Ba and Pu are wide enough to take in part of the neighbours' states, so their weight in the filled states and at the Fermi level can be too high.", "These states are calculated without spin–orbit coupling, which would split Ba 5p and Se 4p.", "The remaining notes are on the crystal's structure and ground state.", "A partly filled 5f shell has several states in r²SCAN, and a calculation can end in one that is up to 0.1 eV per atom above the lowest, with another gap and another ranking of the magnetic orders. In our tests, r²SCAN's volumes for metals with moments on plutonium ran from 6% too small to 10% too large.", "The ground state's moments on plutonium are the spins alone, without the orbital moments that spin–orbit coupling brings. The real moments on plutonium, and their order, may be quite different, and in many such metals they vanish.", "DFT can miss strong correlation in the 5f bands of plutonium, so the real states at the Fermi level may be quite different.", "Without a U, r²SCAN+rVV10 can turn an insulating sulfide or selenide with moments into a metal, as r²SCAN did GaV₄S₈ in our tests, though most such metals had no gap in HSE06 either.", "r²SCAN+rVV10 can give a metal moments that are too large, or that the real one lacks, and can choose the wrong order."], "caution": "The crystal's structure or ground state is in some doubt; see the notes after the results.", "structure": {"cell": {"a": 4.109, "b": 13.998, "c": 10.552}, "sites": [["Ba", "4c", 0, 0.2576, 0.25], ["Ni", "4c", 0, 0.5303, 0.25], ["Pu", "4a", 0, 0, 0], ["Se", "4c", 0, 0.935, 0.25], ["Se", "8f", 0, 0.3642, 0.5684]], "relaxed_in": "r²SCAN+rVV10", "starting_structure": "a calculated one from the Alexandria database"}, "values": {"filled_shells": {"Ba 5p": {"electrons_per_atom": 6.0, "centre_eV": -13.61, "lower_mark_eV": -14.4, "upper_mark_eV": -12.7}, "Ni 3d": {"electrons_per_atom": 8.8, "centre_eV": -1.59, "lower_mark_eV": -3.6, "upper_mark_eV": -0.6}, "Pu 6d": {"electrons_per_atom": 2.4, "centre_eV": null, "lower_mark_eV": null, "upper_mark_eV": -1.1}, "Pu 5f": {"electrons_per_atom": 5.3, "centre_eV": -1.3, "lower_mark_eV": -2.6, "upper_mark_eV": -0.5}, "Se 4p": {"electrons_per_atom": 4.7, "centre_eV": -3.47, "lower_mark_eV": -4.9, "upper_mark_eV": -1.6}}, "states_at_the_fermi_level_per_eV_per_atom": 0.54, "mean_states_per_eV_per_atom_in_ranges_from_the_fermi_level": {"−1.5 to 0 eV": 1.2, "−0.3 to 0 eV": 0.47, "0 to 0.3 eV": 0.65, "0 to 1.5 eV": 0.37}, "shares_at_the_fermi_level_percent": {"Pu 5f": 54, "Ni 3d": 30, "Se 4p": 9, "Pu 6d": 3, "Ba 5d": 2, "the rest": 2}, "states_at_the_fermi_level_per_eV_per_atom_of_its_element": {"Ba 5d": 0.071, "Ni 3d": 0.99, "Pu 6d": 0.094, "Pu 5f": 1.75, "Se 4p": 0.093}}, "ground_state": {"method": "r²SCAN+rVV10", "program": "our DFT code", "energy_above_hull_meV_per_atom": 17, "magnetic_order": "ferrimagnetic", "kind_of_order_is_decided_in_this_method": false}, "notes_on_the_results": {"notes": ["Part of Pu 6d lies far down, among the s bands, which pull its lower mark down to −13.6 eV, and can pull its centre too, which comes out at −4.97 eV, so neither is given as a value.", "Within 1.5 eV of the Fermi level the density of states, per eV and atom and averaged over about 0.1 eV, is highest (2.20) at −1.20 eV. It stays above half of that from −1.83 to −0.78 eV, which reaches beyond those 1.5 eV. Within 1.5 eV of the Fermi level it is lowest (0.082) at +1.05 eV.", "The remaining notes are on the crystal's structure and ground state.", "The magnetic order is undecided, since the lowest states are too close to rank with confidence."]}, "run_times": {"this_property": ["Our DFT code, r²SCAN+rVV10 single point with density of states, 2 runs (12 atoms, 324 k-points, 2,023-point k-mesh for the density of states, spin-polarised): 5.2 to 6.6 min each on 16 vCPUs (Intel Xeon).", "Of these, the runs added for the analysis of the shells (methods run: r²SCAN+rVV10) used 1.8 vCPU-hours.", "Of these, the runs added for the analysis of the Fermi level (methods run: r²SCAN+rVV10) used 84 vCPU-minutes.", "A calculation may also rest on runs that weren't added for it."]}}